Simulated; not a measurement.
{"series": "A metal's adatom takes a ligand from the terrace and desorbs (the metal and its face: Rh on Rh(111); the element that it takes: F; the atoms of that element that it already has: 1; its other ligands, which are O atoms: 0)", "what_changes": "the atoms of that element on the cell's terrace", "about": "These values are gathered from the members' own records, and the series may have further members that aren't given here. A pair of members is compared in the methods that have both. The methods disagree on it if two put it in opposite orders, each by more than any stated margin, and it's otherwise too close to tell if one is within that margin. Signs are counted likewise. A percentage is null where the mean size is within the margin. Agreement between methods doesn't show that they're right.", "quantities": [{"quantity": "the barrier to the ligand's uptake, from the lowest earlier minimum, in eV"}, {"quantity": "the reaction energy of the ligand's uptake, to the lowest adsorbed product found, in eV", "methods_and_checks": ["Plane-wave PAW DFT on slabs in the DFT code, with no zero-point terms. A learned potential proposed the structures, r²SCAN+rVV10 converged them, and any other method is a single point on those. This sort of step hasn't been checked against measurements. In a related check of 14 measured bonds of H, O, Cl and I atoms to metals, r²SCAN+rVV10 overbound by a mean 12% (28% in the four with a halogen), where RPBE erred by 5%. The methods' agreement is therefore also counted without them."]}, {"quantity": "the desorption energy of the lowest adsorbed product found, in eV", "methods_and_checks": ["Plane-wave PAW DFT on slabs in the DFT code, with no zero-point terms. A learned potential proposed the structures, r²SCAN+rVV10 converged them, and any other method is a single point on those. This sort of step hasn't been checked against measurements. In a related check of 14 measured bonds of H, O, Cl and I atoms to metals, r²SCAN+rVV10 overbound by a mean 12% (28% in the four with a halogen), where RPBE erred by 5%. The methods' agreement is therefore also counted without them."], "agreement": {"margin": 0.03, "all methods but RPBE": {"on_each_pair's_order": {"agree": 2, "disagree": 0, "too_close_to_tell": 1}}, "all methods": {"on_each_pair's_order": {"agree": 2, "disagree": 0, "too_close_to_tell": 1}}, "rev-vdW-DF2 against r²SCAN+rVV10": {"on_each_pair's_order": {"agree": 2, "disagree": 0, "too_close_to_tell": 1}, "mean_difference": -0.263, "mean_absolute_difference_as_percent_of_the_mean_size": 7.9}, "RPBE against r²SCAN+rVV10": {"on_each_pair's_order": {"agree": 2, "disagree": 0, "too_close_to_tell": 1}, "mean_difference": -1.57, "mean_absolute_difference_as_percent_of_the_mean_size": 47.4}}}, {"quantity": "the reaction energy, to the product in the gas, in eV", "methods_and_checks": ["Plane-wave PAW DFT on slabs in the DFT code, with no zero-point terms. A learned potential proposed the structures, r²SCAN+rVV10 converged them, and any other method is a single point on those. This sort of step hasn't been checked against measurements. In a related check of 14 measured bonds of H, O, Cl and I atoms to metals, r²SCAN+rVV10 overbound by a mean 12% (28% in the four with a halogen), where RPBE erred by 5%. The methods' agreement is therefore also counted without them."], "agreement": {"margin": 0.03, "all methods but RPBE": {"on_each_pair's_order": {"agree": 3, "disagree": 0}}, "all methods": {"on_each_pair's_order": {"agree": 3, "disagree": 0}}, "rev-vdW-DF2 against r²SCAN+rVV10": {"on_each_pair's_order": {"agree": 3, "disagree": 0}, "mean_difference": -0.0933, "mean_absolute_difference_as_percent_of_the_mean_size": 3.7}, "RPBE against r²SCAN+rVV10": {"on_each_pair's_order": {"agree": 3, "disagree": 0}, "mean_difference": -1.27, "mean_absolute_difference_as_percent_of_the_mean_size": 50.3}}}]}